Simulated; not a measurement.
{"formula": "Ta3N5", "space_group": "Cmcm", "property": "a calculation that gave no result", "of": "relaxed structure and ground state", "method": {"name": "HSE06", "program": "VASP 6.6.1", "in_general": "The crystal is relaxed with density functional theory in VASP, a plane-wave PAW code, using HSE06, a hybrid functional with a quarter of exact exchange at short range, with spin. DFT starts from a learned potential's guess (PET-MAD or PET-OMat) where that lies near the starting structure, and from the starting structure too where the guess goes far. A few collinear magnetic orders are tried wherever a moment survives, and the relaxation keeps the starting symmetry unless such an order lowers it. All this is at 0 K, for perfectly ordered crystals, without zero-point energy, spin–orbit coupling, a Hubbard U or long-range dispersion forces. VASP gives the energies, forces and stresses, and our own optimiser moves the atoms and the cell, with the stress corrected for the finite cutoff."}, "notes": ["Its times may leave out other runs that it had begun."], "structure": {"relaxed_in": null, "starting_structure": "a measured one from the Crystallography Open Database", "before_relaxation": {"space_group": "Cmcm", "cell": {"a": 3.886, "b": 10.212, "c": 10.262}, "sites": [["Ta", "4c", 0, 0.1971, 0.25], ["Ta", "8f", 0, 0.1346, 0.5591], ["N", "4c", 0, 0.7632, 0.25], ["N", "8f", 0, 0.047, 0.1195], ["N", "8f", 0, 0.3086, 0.0738]]}}, "notes_on_the_results": {"notes": ["The electrons did not reach self-consistency."]}, "run_times": {"this_calculation": ["VASP, r²SCAN single point, 2 runs (16 atoms): 3.0 min (24 k-points, spin-polarised, light settings) and 5.0 min (96 k-points) on 4 vCPUs.", "The learned potential PET-OMat, finite-difference Hessian to precondition DFT's relaxation, 2 runs (16 atoms): 5 to 6 s each on 4 vCPUs (AMD EPYC).", "VASP, r²SCAN relaxation (16 atoms, 24 k-points, 3 steps): 6.5 min on 4 vCPUs (AMD EPYC).", "VASP, HSE06 relaxation, with its SCF unconverged (16 atoms, 12 k-points): 56 min on 32 vCPUs (Intel Xeon).", "VASP, check of an input that wasn't run, unfinished: 2 s on 32 vCPUs (AMD EPYC).", "Together these used 31 vCPU-hours."]}}